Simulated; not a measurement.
{"formula": "CaYCuTeS2", "space_group": "Cmcm", "property": "phonon spectrum", "method": {"name": "harmonic phonons by finite displacements in r²SCAN", "program": "The DFT code for the forces and phonopy 4.13 for the interpolation, with our own scripts for the force constants and sums", "known_error": "In our tests of r²SCAN on insulators without moments, the highest optical frequency at Γ, without any longitudinal shift, was typically 1.3% from the measured one (91 crystals) and the entropy at 298 K 1.2% (62), with nine in ten within about 6 and 4%, but one soft polar mode was 30% too low."}, "notes": ["The force constants are from frozen waves at 6 distinct wavevectors, on a superlattice that is at least 7 Å across.", "The LO–TO splitting is from Born charges and ε∞ found by perturbation theory with r²SCAN.", "The optical frequencies at Γ are without the shift of the longitudinal modes.", "The sums over the modes are given whether or not the crystal survives to each temperature, and leave out anharmonicity and thermal expansion.", "An instability between the calculated wavevectors could be missed, as could a weak one to a uniform strain.", "The Debye temperature is that of a Debye spectrum with the same mean frequency, and can lie far from the usual one, which rests on the sound waves.", "The dispersion's lines are in the reciprocal axes of the conventional cell, and run from Γ up to the wave that doubles the primitive cell. A point with * is interpolated, which is least sure for the lowest branches, and can make a real mode imaginary. At ζ = 0 the longitudinal modes have their shift for that direction. On a superlattice under 10 Å across, a low mode with * can be off by half or more, as one was in our test of HfVGe.", "Wavevectors q are in the reciprocal axes of the conventional cell. After ≡ comes the shortest equivalent one.", "The values leave out spin–orbit coupling.", "The remaining notes are on the crystal's structure and ground state.", "r²SCAN puts Cu's and Ag's filled d levels too high, so such a compound's gap is typically 0.6 to 1.1 eV too narrow, and can close."], "caution": "Some of these results are doubtful; see the notes after them.", "structure": {"cell": {"a": 3.942, "b": 13.579, "c": 10.979}, "sites": [["Ca", "4c", 0, 0.2062, 0.25], ["Y", "4a", 0, 0, 0], ["Cu", "4c", 0, 0.5173, 0.25], ["Te", "4c", 0, 0.8916, 0.25], ["S", "8f", 0, 0.3774, 0.5851]], "relaxed_in": "r²SCAN", "starting_structure": "a calculated one from the Open Quantum Materials Database"}, "values": {"has_imaginary_modes": null, "highest_frequency_cm-1": 313, "optical_frequencies_at_gamma_cm-1": [54, 54, 68, 74, 78, 84, 93, 108, 117, 130, 134, 137, 137, 144, 144, 146, 158, 161, 166, 166, 173, 199, 209, 210, 220, 223, 259, 261, 264, 265, 270, 284, 293], "highest_longitudinal_frequency_at_gamma_cm-1": 313, "frequencies_at_zone_boundary_cm-1": {"q = (1, 0, 0) ≡ (0, 1, 0)": [8, 44, 46, 62, 68, 72, 74, 82, 87, 90, 93, 106, 120, 125, 126, 129, 135, 146, 147, 151, 164, 172, 199, 204, 209, 209, 210, 220, 224, 249, 263, 268, 272, 275, 287, 299], "q = (0, 0, 1/2)": [21, 21, 35, 35, 63, 63, 77, 77, 92, 92, 102, 102, 134, 134, 144, 144, 150, 150, 153, 153, 164, 164, 172, 172, 202, 202, 217, 217, 262, 262, 266, 266, 268, 268, 290, 290], "q = (1, 0, 1/2) ≡ (0, 1, 1/2)": [55, 55, 57, 57, 63, 63, 70, 70, 86, 86, 97, 97, 123, 123, 126, 126, 149, 149, 151, 151, 164, 164, 200, 200, 202, 202, 217, 217, 245, 245, 263, 263, 276, 276, 290, 290], "q = (1/2, 1/2, 0)": [55, 72, 73, 82, 82, 83, 89, 102, 106, 110, 117, 120, 131, 134, 141, 142, 149, 149, 158, 161, 175, 176, 197, 213, 214, 223, 235, 236, 246, 252, 258, 259, 263, 270, 273, 277], "q = (1/2, 1/2, 1/2)": [71, 71, 77, 77, 83, 83, 89, 89, 108, 108, 119, 119, 135, 135, 142, 142, 152, 152, 155, 155, 176, 176, 206, 206, 218, 218, 240, 240, 244, 244, 258, 258, 271, 271, 272, 272]}, "dispersion_cm-1": {"(ζ, 0, 0)": {"ζ = 0": [0, 0, 0, 54, 54, 68, 74, 79, 84, 93, 108, 117, 130, 134, 137, 137, 144, 146, 147, 158, 161, 166, 166, 173, 199, 210, 220, 223, 259, 261, 264, 265, 270, 284, 293, 299], "ζ = 1/2*": [55, 72, 75, 81, 82, 82, 89, 102, 107, 110, 116, 120, 131, 134, 141, 144, 147, 149, 158, 161, 175, 175, 200, 212, 214, 223, 235, 236, 247, 252, 258, 258, 263, 270, 272, 278], "ζ = 1": [8, 44, 46, 62, 68, 72, 74, 82, 87, 90, 93, 106, 120, 125, 126, 129, 135, 146, 147, 151, 164, 172, 199, 204, 209, 209, 210, 220, 224, 249, 263, 268, 272, 275, 287, 299]}, "(0, ζ, 0)": {"ζ = 0": [0, 0, 0, 54, 54, 68, 74, 78, 84, 93, 108, 120, 130, 134, 137, 137, 144, 144, 146, 158, 161, 166, 167, 199, 209, 210, 218, 220, 223, 259, 261, 264, 265, 282, 284, 313], "ζ = 1/2*": [7, 29, 46, 50, 58, 72, 74, 74, 86, 93, 107, 111, 125, 129, 130, 132, 135, 146, 149, 153, 165, 170, 186, 199, 210, 210, 216, 220, 223, 252, 263, 267, 269, 278, 284, 307], "ζ = 1": [8, 44, 46, 62, 68, 72, 74, 82, 87, 90, 93, 106, 120, 125, 126, 129, 135, 146, 147, 151, 164, 172, 199, 204, 209, 209, 210, 220, 224, 249, 263, 268, 272, 275, 287, 299]}, "(0, 0, ζ)": {"ζ = 0": [0, 0, 0, 54, 54, 68, 74, 78, 84, 94, 108, 117, 130, 137, 137, 144, 144, 146, 158, 160, 161, 166, 170, 173, 199, 209, 210, 220, 259, 260, 264, 265, 270, 277, 284, 293], "ζ = 1/4*": [6, 19, 33, 41, 48, 75, 78, 80, 80, 96, 101, 112, 131, 136, 142, 144, 144, 149, 156, 157, 163, 166, 171, 173, 200, 206, 213, 219, 261, 261, 264, 265, 269, 273, 287, 293], "ζ = 1/2": [21, 21, 35, 35, 63, 63, 77, 77, 92, 92, 102, 102, 134, 134, 144, 144, 150, 150, 153, 153, 164, 164, 172, 172, 202, 202, 217, 217, 262, 262, 266, 266, 268, 268, 290, 290]}}, "density_of_states": {"bin_width_cm-1": 20, "percent_of_modes": [0, 1, 4, 9, 11, 6, 10, 13, 7, 3, 5, 7, 10, 10, 3, 0]}, "mean_frequency_cm-1": 163, "mean_frequency_by_element_cm-1": {"Ca": 153, "Y": 139, "Cu": 125, "Te": 108, "S": 227}, "debye_temperature_of_the_mean_frequency_K": 313, "widest_gap_cm-1": 0, "zero_point_energy_meV_per_atom": 30.3, "vibrational_free_energy_meV_per_atom": {"50 K": 30, "100 K": 26, "200 K": 6, "298 K": -25, "600 K": -163, "1000 K": -405}, "vibrational_entropy_J_per_K_mol_atoms": {"50 K": 3.9, "100 K": 12.1, "200 K": 25.5, "298 K": 34.6, "600 K": 51.5, "1000 K": 64.1}, "isochoric_heat_capacity_J_per_K_mol_atoms": {"50 K": 7.7, "100 K": 16.0, "200 K": 21.9, "298 K": 23.5, "600 K": 24.6, "1000 K": 24.8}, "isochoric_specific_heat_at_298_K_J_per_g_K": 0.367, "mean_on_site_force_constant_N_per_m": {"Ca": 60, "Y": 119, "Cu": 72, "Te": 103, "S": 104}, "rms_displacement_along_one_axis_at_298_K_Å": null, "rms_displacement_along_one_axis_at_0_K_Å": null, "rms_displacement_by_axis_at_298_K_Å": null}, "ground_state": {"method": "r²SCAN", "program": "dft", "energy_above_hull_meV_per_atom": 65, "magnetic_order": "none"}, "notes_on_the_results": {"notes": ["The mode of 8 cm⁻¹ at the zone-boundary point q = (1, 0, 0) ≡ (0, 1, 0) is within the calculation's noise of zero, and so might be imaginary.", "The zone's boundary is listed only where a wave doubles the cell. The softest mode there has 37% of its kinetic energy on Te, 24% on Y, 15% on Cu and 15% on S, and moves the atoms mostly along c.", "The spectrum has no gap wider than 6 cm⁻¹.", "A mode at Γ or on the zone's boundary is too soft, beside the calculation's noise, to be sure of its frequency or that it's real, so the displacements are unsettled and may be far off, and the sums at 50 to 200 K are less sure than the rest."]}, "run_times": {"this_property": ["r²SCAN single point (12 atoms, 192 k-points): 41 s on 4 vCPUs (Intel Xeon).", "r²SCAN single point, 55 runs: from 12 s (12 atoms, 192 k-points) to 97 s (24 atoms, 96 k-points) on 16 vCPUs, summing to 41 min.", "r²SCAN DFPT permittivity and Born charges with their ground state (12 atoms, 96 k-points, 324-point k-mesh for the density and further k-points of its own for the field's response): 2.3 min on 16 vCPUs (Intel Xeon).", "phonopy, phonon spectrum and thermal properties from given force constants (12 atoms): 4 s on 4 vCPUs (AMD EPYC).", "phonopy, phonon density of states from given force constants (12 atoms): 3 s on 4 vCPUs (AMD EPYC).", "phonopy, phonon dispersion from given force constants (12 atoms): 3 s on 4 vCPUs (AMD EPYC).", "Together these used 12 vCPU-hours."]}}